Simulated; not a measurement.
{"formula": "TlAgNpSe3", "space_group": "Cmcm", "property": "altermagnetism and spin splitting", "method": {"name": "r²SCAN+rVV10", "program": "dft", "known_error": "Its classing of a given order agreed with a second analysis for all 137 antiferromagnets in our tests, so it is as sure as the calculated order and structure."}, "notes": ["These values belong to the calculated collinear order, which may well not be the real one, and another order would have others.", "The values leave out spin–orbit coupling.", "The remaining notes are on the crystal's structure and ground state.", "A partly filled 5f shell has several states in r²SCAN, and a calculation can end in one that is up to 0.1 eV per atom above the lowest, with another gap and another ranking of the magnetic orders.", "The moments on neptunium are the spins alone, without the orbital moment, which opposes the spin and is usually as large or larger. The real moments on neptunium, and their order, may be quite different, or they may vanish.", "r²SCAN puts the filled 5f levels of neptunium too high and the empty ones too low, so the real gap may be much wider than r²SCAN's.", "r²SCAN+rVV10 can choose the wrong magnetic order, or give one to a crystal that really has none."], "values": {"is_altermagnet": false, "largest_spin_moment_within_a_sphere_μB": 3.11}, "structure": {"cell": {"a": 4.193, "b": 14.029, "c": 10.833}, "sites": [["Tl", "4c", 0, 0.2548, 0.25], ["Ag", "4c", 0, 0.5495, 0.25], ["Np", "4a", 0, 0, 0], ["Se", "4c", 0, 0.9323, 0.25], ["Se", "8f", 0, 0.3652, 0.5384]], "relaxed_in": "r²SCAN+rVV10", "starting_structure": "a calculated one from the Open Quantum Materials Database"}, "ground_state": {"method": "r²SCAN+rVV10", "program": "dft", "energy_above_hull_meV_per_atom": 0, "magnetic_order": "antiferromagnetic"}, "notes_on_the_results": {"notes": ["In the calculated order, spins are opposed in all of the Np–Np pairs at 4.19 Å and in half at 5.42 Å. The real crystal's pattern can be another.", "It isn't an altermagnet, since a translation takes one spin's atoms to the other's, which makes the two spins' bands the same at every k-point. None of the orders that were searched is one."]}}